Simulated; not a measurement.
{"formula": "Nb2Rh3Ir3", "space_group": "Pmmm", "property": "plasma frequency and Fermi velocity", "method": {"name": "r²SCAN", "program": "The DFT code and BoltzTraP2 26.3.1", "known_error": "In our tests on 28 metals, its plasma frequencies missed the measured ones by 13% in the median and were mostly too high, most of all in the magnets Fe and FeSn, at 1.7 and 2.6 times the measured."}, "notes": ["BoltzTraP2 interpolated the bands from 729 irreducible k-points. The sums over the Fermi surface are at 300 K, without spin–orbit coupling. The plasma frequency is Drude's, unscreened. All electrons are taken to have one mean free path λ, which isn't calculated. Correlations that make electrons heavier are left out."], "values": {"plasma_frequency_eV": 5.47, "rms_fermi_velocity_1e5_m_per_s": 6.66, "resistivity_times_mean_free_path_1e-16_ohm_m2": 11.6, "lowest_plasma_frequency_eV": 5.13, "highest_plasma_frequency_eV": 5.68, "resistivity_times_mean_free_path_along_best_axis_1e-16_ohm_m2": 10.7, "resistivity_times_mean_free_path_along_worst_axis_1e-16_ohm_m2": 13.4}, "structure": {"cell": {"a": 3.882, "b": 3.898, "c": 7.739}, "sites": [["Nb", "2q", 0, 0, 0.2493], ["Rh", "1e", 0, 0.5, 0], ["Rh", "2t", 0.5, 0.5, 0.2499], ["Ir", "1b", 0.5, 0, 0], ["Ir", "1d", 0.5, 0, 0.5], ["Ir", "1g", 0, 0.5, 0.5]], "relaxed_in": "r²SCAN", "starting_structure": "a calculated one from the Open Quantum Materials Database"}, "ground_state": {"method": "r²SCAN", "program": "dft", "energy_above_hull_meV_per_atom": 3, "magnetic_order": "none"}, "notes_on_the_results": {"notes": ["The plasma frequency is 5.68 eV along b, 5.60 along a and 5.13 along c, with a root mean square of 5.47. On their own k-mesh, these sums have 0.38 states per eV and atom at the Fermi level.", "The resistivity times λ is 10.7 × 10⁻¹⁶ Ω m² along b, 10.9 along a and 13.4 along c, with a harmonic mean of 11.6."]}, "run_times": {"this_property": ["r²SCAN single point with band energies (8 atoms, 392 k-points, bands at 117 k-points): 11 s on 4 vCPUs (AMD EPYC).", "r²SCAN single point with band energies, 4 runs (8 atoms, 392 k-points): from 6 s (bands at 300 k-points) to 13 s (bands at 729 k-points) on 16 vCPUs, summing to 41 s.", "BoltzTraP2, band interpolation and Boltzmann transport, 3 runs (8 atoms, 8 bands): from 8 s (117 irreducible k-points) to 11 s (729 irreducible k-points) on 4 vCPUs (Intel Xeon), summing to 27 s.", "Together these used 13 vCPU-minutes."]}}